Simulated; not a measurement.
{"formula": "Sc2Zn15Al2", "space_group": "R-3m", "property": "Bader charges", "method": {"name": "r²SCAN, with Bader's analysis of the density", "program": "our DFT code", "known_error": "In our tests on over 100 crystals, our DFT code's and VASP's mean charges of an element differed by 0.01 e in the median, and by about 0.3 e at most, in perchlorates, where our DFT code's match a calculation with all the electrons."}, "notes": ["Sites are numbered by element in the order of the structure's list, and are given only where an element's atoms differ by 0.05 e or more.", "A Bader charge is not an oxidation state: in a salt it's usually smaller, and in an alloy it also counts how the atoms share the space.", "Our own script averages the atoms' charges, and gives any maximum of the density on a bond between two like atoms of a non-metal or metalloid to those atoms.", "Electrons between the atoms, as in an electride, count as an atom's unless the density has a maximum there."], "values": {"mean_charges_e": {"Sc": 1.51, "Zn": -0.26, "Al": 0.43}, "charges_of_unlike_sites_e": {"Zn1": -0.38, "Zn2": -0.2, "Zn3": -0.25}, "mean_basin_volumes_Å3": {"Sc": 12.9, "Zn": 15.5, "Al": 14.4}}, "structure": {"cell": {"a": 8.789, "c": 12.844}, "sites": [["Sc", "6c", 0, 0, 0.335], ["Zn", "9d", 0.5, 0, 0.5], ["Zn", "18f", 0.306, 0, 0], ["Zn", "18h", 0.1609, 0.8391, 0.4866], ["Al", "6c", 0, 0, 0.1012]], "relaxed_in": "r²SCAN", "starting_structure": "a calculated one from the Alexandria database"}, "ground_state": {"method": "r²SCAN", "program": "our DFT code", "energy_above_hull_meV_per_atom": 8, "magnetic_order": "none"}, "run_times": {"this_property": ["Our DFT code, r²SCAN single point with Bader charges (19 atoms, 400 k-points): 17 s on 16 vCPUs (AMD EPYC)."]}}